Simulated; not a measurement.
{"formula": "RuRhPt", "space_group": "Imm2", "property": "relaxed structure and formation energy", "method": {"name": "r²SCAN", "program": "dft", "known_error": "On alloys and other crystals with few anions or none in our tests, it missed measured formation enthalpies by 0.05 eV per atom and volumes by 1.5% on average. Its competing phases and elements may have used any of our builds. Put on one zero, their energies agreed within 0.13 meV per atom in nine of ten, but about one magnetic run in fifty ended in another state."}, "notes": ["A learned potential took the relaxation's first steps, and DFT finished it. No distortion of lower symmetry was looked for, except any that an order of spins or orbitals brings, so the crystal may be unstable against one.", "The values with spin–orbit coupling rest on a further run, with no atom moved. All the others leave it out.", "The hull is built from a list of measured and predicted phases of these elements, in the same method. Most of those were relaxed by a learned potential and then loosely by DFT, which in a few left the potential's cell as it was.", "In our tests the cohesive energies of 22 transition metals missed by 0.4 eV per atom on average, and a compound carries its elements' errors in proportion.", "The states at the Fermi level are averaged over about 0.1 eV.", "The formation energy is relative to hcp Ru, fcc Rh and fcc Pt.", "Our list of phases has no other structure of this formula, so none was compared."], "values": {"formation_energy_eV_per_atom": -0.01, "energy_above_hull_meV_per_atom": 29, "cohesive_energy_eV_per_atom": 5.82, "band_gap_eV": 0.0, "states_at_fermi_level_per_eV_per_atom": 1.06, "unenhanced_sommerfeld_coefficient_mJ_per_K2_per_mol_of_atoms": 2.51, "density_g_per_cm3": 15.64, "volume_Å3_per_atom": 14.13, "magnetic_order": "none", "formation_energy_with_spin_orbit_eV_per_atom": -0.012, "band_gap_with_spin_orbit_eV": 0.0, "states_at_fermi_level_with_spin_orbit_per_eV_per_atom": 1.05, "dimensions_of_bonding": 3, "is_polar": true, "nearest_neighbours_Å": {"Rh–Pt": 2.66, "Ru–Rh": 2.68}, "neighbours": {"Ru": "5 Rh (4 at 2.68 and 1 at 2.79 Å), 5 Pt (1 at 2.70 and 4 at 2.72 Å) and 2 Ru at 2.71 Å [cuboctahedron]", "Rh": "5 Pt (1 at 2.66 and 4 at 2.74 Å), 5 Ru (4 at 2.68 and 1 at 2.79 Å) and 2 Rh at 2.71 Å [cuboctahedron]", "Pt": "5 Rh (1 at 2.66 and 4 at 2.74 Å), 5 Ru (1 at 2.70 and 4 at 2.72 Å) and 2 Pt at 2.71 Å [cuboctahedron]"}, "lowest_mixture_of_other_formulas": [{"formula": "Ru3Rh5Pt4", "space_group": "Pmm2", "share_of_atoms": 0.8, "formation_energy_eV_per_atom": -0.043, "structure_is_from": "our own calculations"}, {"formula": "RuPt", "space_group": "P4/nmm", "share_of_atoms": 0.133, "formation_energy_eV_per_atom": -0.037, "structure_is_from": "Alexandria"}, {"formula": "Ru", "share_of_atoms": 0.067}], "energy_above_that_mixture_meV_per_atom": 29}, "structure": {"cell": {"a": 2.711, "b": 3.835, "c": 8.152}, "sites": [["Ru", "2a", 0, 0, 0], ["Rh", "2a", 0, 0, 0.3418], ["Pt", "2a", 0, 0, 0.6684]], "relaxed_in": "r²SCAN", "before_relaxation": {"source": "a calculated one from the Alexandria database", "space_group": "Imm2", "cell": {"a": 2.737, "b": 3.874, "c": 8.222}, "sites": [["Ru", "2a", 0, 0, 0], ["Rh", "2a", 0, 0, 0.3408], ["Pt", "2a", 0, 0, 0.6677]]}}, "notes_on_the_results": {"notes": ["No lower state came from starting with parallel or opposed spins."]}, "run_times": {"relaxation_and_ground_state": ["The learned potential PET-MAD, first guess at the structure, which DFT may not use (3 atoms): 11 s on 4 vCPUs (Intel Xeon).", "r²SCAN single point, 16 runs: from 9 s (3 atoms, 960 k-points, light settings) to 77 s (6 atoms, 512 k-points, spin-polarised, light settings) on 4 vCPUs (Intel Xeon), summing to 7.4 min.", "r²SCAN relaxation (3 atoms, 960 k-points, 4 steps): 12 s on 4 vCPUs (AMD EPYC).", "r²SCAN relaxation (3 atoms, 4,608 k-points, 5 steps): 17 s on 16 vCPUs (AMD EPYC).", "r²SCAN single point with band energies (3 atoms, 1,080 k-points, bands at 711 k-points): 26 s on 4 vCPUs (Intel Xeon).", "r²SCAN single point with density of states (3 atoms, 3,087 k-points): 23 s on 4 vCPUs (Intel Xeon).", "r²SCAN+SOC single point with density of states (3 atoms, 3,087 k-points): 32 s on 16 vCPUs (Intel Xeon).", "Together these used 48 vCPU-minutes."]}}